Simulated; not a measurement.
{"formula": "GdLuHg2", "space_group": "P4/mmm", "property": "electric field gradients and quadrupole couplings", "method": {"name": "r²SCAN", "program": "dft", "known_error": "These runs use the DFT code's usual PAW data, as the ground state did."}, "notes": ["The gradients are for atoms at rest. Vzz is the tensor's principal value of largest size. A coupling is the size of eQVzz/h, for the isotope's tabulated quadrupole moment Q (Stone, IAEA, INDC(NDS)-0833, 2021).", "Spin–orbit coupling is left out, which can move the gradients at and beside Gd, Lu and Hg. In our tests it moved some heavy elements' by next to nothing, and Bi's in Bi₂Se₃ by over half.", "The gradient at Gd is less sure than the known error says: in our tests on three metals, Gd's was 0.4 to 1.6 times the measured one.", "We haven't compared a gradient at Hg with measurement, so the known error doesn't cover it.", "The gradients are those of the magnetic state, whose order, uneven filling of the orbitals or slight distortion can give a site a gradient or an asymmetry that the structure's symmetry forbids. Where it makes a site's atoms differ, the largest is given. An NQR line leaves out the hyperfine field of that order, which would split it.", "The remaining notes are on the crystal's structure and ground state.", "r²SCAN can choose the wrong magnetic order in a metal."], "caution": "Some of these results are doubtful; see the notes after them.", "values": {"sites": {"Gd": {"Vzz_1e21_V_per_m2": -2.12, "asymmetry": 0.0, "isotope": "155Gd", "quadrupole_coupling_size_MHz": 65.0, "highest_NQR_line_MHz": 32.5}, "Lu": {"Vzz_1e21_V_per_m2": 3.27, "asymmetry": 0.0, "isotope": "175Lu", "quadrupole_coupling_size_MHz": 276, "highest_NQR_line_MHz": 59.1}, "Hg": {"Vzz_1e21_V_per_m2": -4.32, "asymmetry": 0.0, "Vzz_axis": "along c (towards a neighbouring Hg)", "isotope": "201Hg", "quadrupole_coupling_size_MHz": 40.5, "highest_NQR_line_MHz": 20.2}}}, "structure": {"cell": {"a": 3.63, "c": 7.531}, "sites": [["Gd", "1a", 0, 0, 0], ["Lu", "1b", 0, 0, 0.5], ["Hg", "2h", 0.5, 0.5, 0.2698]], "relaxed_in": "r²SCAN", "starting_structure": "a calculated one from the Alexandria database"}, "ground_state": {"method": "r²SCAN", "program": "dft", "energy_above_hull_meV_per_atom": 0, "magnetic_order": "antiferromagnetic"}, "notes_on_the_results": {"notes": ["At Gd and Lu, a coarser mesh of k-points may change the gradient by up to a quarter, or by 0.04 × 10²¹ V/m² where it is small.", "The remaining notes are on the crystal's structure and ground state.", "Learned potentials relaxed some other structures of this formula and put them higher, and DFT didn't calculate them, so one may still be lower."]}, "run_times": {"this_property": ["r²SCAN single point with electric field gradients (8 atoms, 2,048 k-points, spin-polarised): 61 s on 16 vCPUs (Intel Xeon).", "r²SCAN single point with electric field gradients on a coarser k-mesh as a check (8 atoms, 972 k-points, spin-polarised): 2.7 min on 4 vCPUs (Intel Xeon).", "Together these used 27 vCPU-minutes."]}}